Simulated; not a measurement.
{"material": "A free film of polar orthorhombic (Pca2₁) Hf0.5Zr0.5O2 with (101) faces, 8 layers of cations thick, in a 1×2 cell, at its crystal's own lattice, with 3 × (OH⁻ added on the polarisation's positive face and H⁺ added on its negative one) in the cell", "series": ["A free film of polar orthorhombic (Pca2₁) Hf0.5Zr0.5O2 with (101) faces, 8 layers of cations thick, in a 1×2 cell, at its crystal's own lattice. What changes is what cancels the polarisation's bound charge.", "A free film of a compound in the phase polar orthorhombic (Pca2₁) with (101) faces, 8 layers of cations thick, in a 1×2 cell, at its crystal's own lattice, with 3 × (OH⁻ added on the polarisation's positive face and H⁺ added on its negative one) in the cell. What changes is the compound.", "A free film of polar orthorhombic (Pca2₁) Hf0.5Zr0.5O2 with (101) faces, 8 layers of cations thick, in a 1×2 cell, at its crystal's own lattice, with n × (OH⁻ added on the polarisation's positive face and H⁺ added on its negative one) in the cell. What changes is the number n."], "method": "Plane-wave PAW DFT in VASP 6.6.1, with static nuclei and a 600 eV cutoff, on a neutral periodic film of Zr16Hf16O67H6 with 14 Å of vacuum and a dipole correction. It was cut from the crystal's r²SCAN+rVV10 structure (indexed on a cell of 5.248, 5.039 and 5.061 Å at 90.0°, 90.2° and 90.0°), with a face of 5.039 × 14.608 Å at 90.0°. Hf and Zr fill alternate planes, which cross the film. Energies are on a 2×1 k-mesh that is shifted off Γ. Levels are on a 2×1 one with Γ, which can miss a band's edge, and so are HSE06's energies, as differences from r²SCAN+rVV10's. One-shot HSE06 is HSE06's energy and levels on r²SCAN+rVV10's orbitals, without self-consistency. There is no vibrational energy, substrate or electrode. The learned potential PET-MAD, with an electrostatic term of ours, relaxed 1137 arrangements of a face on 1 cut of the crystal, with the inside held, and then 48 whole films. It also relaxed 5 starts made from the forms that like films take at another thickness or strain, in a smaller cell or in a like compound, or from its own with Hf and Zr exchanged. This film comes from such a start. With steps from PET-MAD, r²SCAN+rVV10 relaxed 8 structures, and this is the lowest that keeps the phase. The others ended +0.04, +0.06, +0.07, +0.09, +0.10, +0.31 and +0.33 eV from it. No larger cell was searched, and no other phase unless this film or a like one fell into it. Its cations were cut only as they can be in the face's smallest cell. Every atom was free, with no symmetry. The other functionals' values are single points on that structure and on its crystal's. By our own marks, a film keeps its phase if at most a twentieth of its middle layers' bonds break, as few are new, and as vectors they lie within 0.35 Å of the crystal's on average. A bond that moves by over 1.2 Å counts as broken.", "known_errors": ["We have no measured energy for this sort of ending.", "The crystals' ionisation energies in HSE06, one-shot or self-consistent, against 9 from photoemission on oxides and GaN: 7% off on average (our mark is 10%), and 3 are too large in size; the changes between them are 71% off (mark 50%), and 24 of 27 go the right way. This missed our marks.", "A search with twice the effort, from another seed, found a lower form, by over 0.02 J/m², in 3 of 34 films with an ending or moved ions that keep their phase. The largest gain was 0.09 J/m², or 8% of their mean surface energy.", "The records give the forms so found, but a film with no such start may have missed as much.", "With hydrogen on the faces, the levels depend on which of several nearly tied arrangements is lowest. In 33 of our first 94 watered films with several forms, those within 0.1 eV of each other differed by over 0.5 eV in the vacuum's step, and by up to 1.9 eV, or 30% of an ionisation energy.", "In PBEsol, Quantum ESPRESSO's energies for each area differ from VASP's by 1.1% on average, in 82 of our bare films.", "On average over the 306 of our bare Hf0.5Zr0.5O2 films that had both, one-shot HSE06 differs from self-consistent HSE06 by 0.2% in the energy for each area, +0.05 eV (+0.6%) in the ionisation energy and +0.13 eV (+2.4%) in the gap."], "doubts": ["Some of these results are doubtful; see the notes after them."], "thickness_at_the_crystal's_density_nm": 1.45, "r²SCAN+rVV10_phase": "Of the 162 bonds that its middle has as cut, it has broken 0, and it has made 0 new. As vectors they lie 0.18 Å from the crystal's. The coordination there is 6.8. So it keeps its phase.", "energies": {"about": "The film's energy over that of its crystal and the gases, for the area of its two faces, so it's their mean. The cell takes up 3 H2O, as free molecules at 0 K.", "excess_energy_J_per_m2": {"r²SCAN+rVV10": 1.326, "r²SCAN": 1.149, "PBEsol": 1.075, "LDA": 1.187, "one-shot HSE06": 1.13, "spread_as_percent_of_the_main_value": 19}, "the_compound's_usual_phase": "monoclinic (P2₁/c)", "the_film's_energy_over_that_phase's_crystal_and_the_gases_meV_per_cation": {"r²SCAN+rVV10": 419.4, "r²SCAN": 384.6, "PBEsol": 364.0, "LDA": 384.2, "one-shot HSE06": 390.7}, "its_own_crystal's_part_of_that_meV_per_cation": {"r²SCAN+rVV10": 38.7, "r²SCAN": 54.6, "PBEsol": 55.2, "LDA": 43.3, "one-shot HSE06": 66.1}, "energy_of_the_change_from_the_bare_film_eV": {"for": "each pair of charges", "r²SCAN+rVV10": -2.699, "r²SCAN": -2.456, "PBEsol": -2.316, "LDA": -2.66, "one-shot HSE06": -2.061, "methods_agree_on_the_sign": "yes"}}, "r²SCAN+rVV10_stress": {"about": "The film's stress beyond its crystal's, as the mean of its two faces. It's positive where a face would shrink, and x is along the cell's first axis.", "excess_stress_N_per_m": {"xx": 1.2, "yy": 6.35, "xy": -0.63}}, "r²SCAN+rVV10_polarisation": {"the_crystal's_bound_charge_by_formal_charges": "1.73 e on each face of the cell (38 μC/cm²), positive on the bottom", "opposite_charge_of_the_moved_ions_e": 3, "cations'_mean_shift_against_the_anions_along_x_y_and_the_normal_A": {"in_the_crystal": [0.0, -0.211, -0.197], "in_the_film's_middle": [-0.004, -0.267, -0.307]}, "about_that_shift": "The film's is the crystal's, plus the mean change in each middle cation's offset from the centre of the 8 anions that are its nearest in the unstrained crystal.", "that_shift_in_the_middle_along_the_crystal's_as_percent_of_it": 140}, "levels_eV": {"the_top's_vacuum_over_the_bottom's": {"r²SCAN+rVV10": -1.09, "r²SCAN": -1.09, "PBEsol": -1.0, "LDA": -0.97}, "about_the_edges": "Against the vacuum beside each face. The film's own edges are its last filled and first empty levels, wherever in the film they lie. The crystal's edges are those of the bulk, placed by the mean potential at the middle layers' cations, so they leave out surface states and confinement.", "the_film's_own_edges": {"r²SCAN+rVV10": {"top": {"ionisation_energy": 5.15, "electron_affinity": 1.57}, "bottom": {"ionisation_energy": 6.25, "electron_affinity": 2.67}, "gap": 3.58}, "one-shot HSE06": {"top": {"ionisation_energy": 5.88, "electron_affinity": 1.29}, "bottom": {"ionisation_energy": 6.98, "electron_affinity": 2.38}, "gap": 4.59}}, "the_crystal's_edges": {"r²SCAN+rVV10": {"top": {"ionisation_energy": 5.46, "electron_affinity": 0.96}, "bottom": {"ionisation_energy": 6.55, "electron_affinity": 2.05}, "gap": 4.5}, "one-shot HSE06": {"top": {"ionisation_energy": 6.21, "electron_affinity": 0.49}, "bottom": {"ionisation_energy": 7.3, "electron_affinity": 1.58}, "gap": 5.72}}, "change_in_the_crystal's_ionisation_energy_from_the_bare_film_as_the_faces'_mean": {"r²SCAN+rVV10": -0.66, "one-shot HSE06": -0.66, "methods_agree_on_the_sign": "yes"}}, "r²SCAN+rVV10_structure": {"about": "Coordinations are Hoppe's effective ones, with their weighted bond lengths. An anion's charge is Bader's, with its hydrogens'. A face's anions are those down to 1.2 Å under its outer layer of cations.", "space_group_within_0.05_A": "P1", "its_cut_leaves_two_like_faces": false, "the_crystal": {"coordination": 6.8, "bond_A": 2.139, "bader_charge_e": 2.67, "anions": ["8 O on 3 cations at 2.11 Å, -1.33 e", "8 O on 4 cations at 2.18 Å, -1.34 e"]}, "layers_of_cations_from_the_top": {"coordination": [5.1, 6.4, 6.7, 6.7, 6.7, 7.1, 6.7, 5.3], "bond_A": [2.075, 2.131, 2.136, 2.14, 2.146, 2.168, 2.161, 2.103], "bader_charge_e": [2.6, 2.66, 2.66, 2.67, 2.67, 2.67, 2.66, 2.63]}, "spacings_between_them_A": [1.685, 1.878, 1.772, 1.832, 1.794, 1.774, 1.724], "their_changes_from_the_crystal's_percent": [-7.3, 3.3, -2.6, 0.8, -1.3, -2.5, -5.2], "each_face's_anions_and_any_foreign_ones_inside": {"top": ["2 O on 2 cations at 2.04 Å, -1.30 e", "5 O on 3 cations at 2.14 Å, -1.32 e", "3 OH on 2 cations at 2.22 Å, -0.71 e"], "bottom": ["1 O on 2 cations at 2.05 Å, -1.31 e", "5 O on 3 cations at 2.17 Å, -1.32 e", "3 OH on 2 cations at 2.24 Å, -0.71 e"]}, "cell_A": [[5.039, 0.0, 0.0], [0.0, 14.608, 0.0], [0.0, 0.0, 28.9]], "fractional_positions": {"H": "0.1002 0.4893 0.7576; 0.0920 0.9853 0.7574; 0.1518 0.7700 0.7497; 0.8993 0.1356 0.2470; 0.8372 0.6057 0.2459; 0.9340 0.9187 0.2424", "O": "0.8993 0.9857 0.7571; 0.9073 0.4897 0.7569; 0.6002 0.7351 0.7319; 0.5750 0.2313 0.7292; 0.1033 0.8059 0.7231; 0.0721 0.3019 0.7212; 0.4673 0.4971 0.7209; 0.4664 0.9916 0.7206; 0.0792 0.6178 0.6926; 0.0686 0.1112 0.6916; 0.4615 0.3623 0.6628; 0.9234 0.9223 0.6615; 0.9191 0.4307 0.6611; 0.4567 0.8607 0.6608; 0.5314 0.1205 0.6583; 0.5401 0.6241 0.6574; 0.9319 0.2441 0.6287; 0.9245 0.7449 0.6283; 0.5453 0.4929 0.5996; 0.5474 0.9910 0.5993; 0.0861 0.5624 0.5991; 0.0772 0.0563 0.5981; 0.4634 0.2498 0.5975; 0.4579 0.7490 0.5953; 0.0802 0.3771 0.5688; 0.0824 0.8754 0.5671; 0.4521 0.1213 0.5367; 0.5437 0.3793 0.5351; 0.9168 0.1896 0.5348; 0.4520 0.6227 0.5348; 0.9118 0.6936 0.5344; 0.5457 0.8782 0.5323; 0.9057 0.5099 0.5090; 0.9130 0.0071 0.5059; 0.0910 0.3278 0.4764; 0.5394 0.2521 0.4752; 0.0924 0.8271 0.4732; 0.4425 0.5079 0.4711; 0.5447 0.7512 0.4710; 0.4466 0.0092 0.4698; 0.0918 0.6401 0.4457; 0.0751 0.1388 0.4418; 0.8923 0.4688 0.4177; 0.8989 0.9680 0.4132; 0.4546 0.3866 0.4107; 0.5380 0.1426 0.4086; 0.4511 0.8864 0.4082; 0.5569 0.6363 0.4050; 0.8953 0.2811 0.3933; 0.9015 0.7830 0.3887; 0.1076 0.6179 0.3540; 0.4278 0.2746 0.3468; 0.5674 0.0234 0.3468; 0.4494 0.7726 0.3458; 0.1061 0.1092 0.3449; 0.5622 0.5158 0.3405; 0.0966 0.4460 0.3405; 0.1148 0.9339 0.3335; 0.8898 0.2851 0.3053; 0.9066 0.7698 0.2990; 0.5366 0.1469 0.2834; 0.5581 0.9077 0.2833; 0.4188 0.6592 0.2766; 0.8932 0.5714 0.2725; 0.3428 0.3956 0.2630; 0.0903 0.1361 0.2512; 0.1267 0.9194 0.2432", "Hf": "0.7161 0.1053 0.7197; 0.7218 0.6057 0.7192; 0.2595 0.2367 0.6685; 0.2642 0.7339 0.6612; 0.7302 0.3625 0.6013; 0.7297 0.8615 0.5981; 0.2652 0.4933 0.5379; 0.2664 0.9914 0.5366; 0.7276 0.1203 0.4749; 0.7274 0.6202 0.4726; 0.2669 0.2563 0.4169; 0.2653 0.7516 0.4119; 0.7505 0.3874 0.3558; 0.7443 0.8887 0.3496; 0.2654 0.5224 0.2914; 0.2978 0.0239 0.2897", "Zr": "0.7426 0.3699 0.7179; 0.7203 0.8736 0.7160; 0.2734 0.4984 0.6559; 0.2676 0.9984 0.6540; 0.7334 0.1307 0.5913; 0.7354 0.6288 0.5891; 0.2673 0.2603 0.5324; 0.2678 0.7591 0.5276; 0.7276 0.3905 0.4691; 0.7317 0.8891 0.4644; 0.2577 0.5235 0.4023; 0.2631 0.0212 0.4016; 0.7354 0.1626 0.3453; 0.7372 0.6597 0.3364; 0.2803 0.7972 0.2839; 0.2586 0.2656 0.2835"}}, "notes_on_the_results": {"doubts": ["By formal charges, the crystal's polarisation and any moved ions leave over 11 μC/cm² on each face. So its energy and stress include those of the field and the changed polarisation throughout it, and aren't its faces' own.", "The bare film that its change counts from is only metastable, 0.21 J/m² over one that has left the phase, in r²SCAN+rVV10."]}, "run_times": ["a crystal's r²SCAN+rVV10 relaxation in VASP, with steps from PET-MAD, 5 runs (12 to 24 atoms): 246 to 776 s each on 16 vCPUs (AMD EPYC, Intel Xeon).", "a search of the faces with the learned potential PET-MAD, 5 runs (48 to 105 atoms): 270 to 1,375 s each on 16 vCPUs (AMD EPYC, Intel Xeon).", "a film's r²SCAN+rVV10 relaxation in VASP, with steps from PET-MAD, 11 runs (105 atoms): 717 to 2,176 s each on 32 vCPUs (AMD EPYC, Intel Xeon).", "relaxations with the learned potential PET-MAD, 6 runs (48 to 105 atoms): 37 to 87 s each on 8 vCPUs (AMD EPYC, Intel Xeon).", "a film's single points in VASP, in r²SCAN+rVV10, r²SCAN, PBEsol and the LDA, with Bader's charges by critic2 (105 atoms): 2,431 s on 32 vCPUs (AMD EPYC).", "a film's one-shot HSE06 single point in VASP, after one in r²SCAN+rVV10 (105 atoms): 1,461 s on 32 vCPUs (AMD EPYC).", "a crystal's single points in VASP, in r²SCAN+rVV10, r²SCAN, PBEsol and the LDA, with Bader's charges by critic2, 3 runs (12 to 24 atoms): 169 to 322 s each on 16 vCPUs (AMD EPYC).", "a crystal's one-shot HSE06 single point in VASP, after one in r²SCAN+rVV10 (24 atoms): 235 s on 16 vCPUs (AMD EPYC).", "a crystal's one-shot HSE06 single point in VASP, after one in r²SCAN+rVV10, 3 runs (12 atoms): 174 to 288 s each on 8 vCPUs (AMD EPYC).", "a film's r²SCAN+rVV10 relaxation in VASP, with steps from PET-MAD, 5 runs (48 atoms): 386 to 1,364 s each on 16 vCPUs (AMD EPYC, Intel Xeon).", "a film's single points in VASP, in r²SCAN+rVV10, r²SCAN, PBEsol and the LDA, with Bader's charges by critic2 (48 atoms): 1,227 s on 16 vCPUs (AMD EPYC).", "a film's one-shot HSE06 single point in VASP, after one in r²SCAN+rVV10 (48 atoms): 612 s on 16 vCPUs (AMD EPYC).", "a film's HSE06 single point in VASP, after one in r²SCAN+rVV10 (48 atoms): 5,408 s on 32 vCPUs (Intel Xeon).", "a crystal's single points in VASP, in r²SCAN+rVV10, r²SCAN, PBEsol and the LDA, with Bader's charges by critic2 (12 atoms): 143 s on 8 vCPUs (Intel Xeon).", "a crystal's HSE06 single point in VASP, after one in r²SCAN+rVV10 (12 atoms): 976 s on 32 vCPUs (AMD EPYC).", "a molecule's r²SCAN+rVV10 relaxation in VASP, and its single points in the other functionals (3 atoms): 457 s on 16 vCPUs (AMD EPYC)."]}